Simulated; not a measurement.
{"material": "amorphous Al₆₂La₃₈ oxide", "family": "silicate glasses and oxynitrides", "design": {"base": "Al", "second": "La", "second_percent": 38, "third": null, "third_percent": 0, "fourth": null, "fourth_percent": 0, "nitrogen": 0}, "nominal_atomic_percent": {"Al": 24.8, "La": 15.2, "O": 60.0}, "method": "One cell of this glass, which learned potentials quenched from the melt and DFT then relaxed. One cell's values scatter about the glass's. Springs kept the hot anions from pairing. So fast a quench leaves more disorder than a real glass has, and the composition may really crystallise or unmix. VASP then calculated the cells in r²SCAN+rVV10 at one k-point, without spin. A cell counts as relaxed if no force is over 0.15 eV/Å. A learned potential proposes how the ions follow a strain or a field, and directions in which it slides are pinned. That can leave one cell's modulus a fifth too high. The moduli are Voigt's averages, an upper bound. Neighbours are counted within 1.32 times the cation's usual distance to its three nearest anions, and their means are over the cations. The mean bond length averages each kind of bond's median. The formation energy is from the elements' crystals and molecules, whose runs had their own cutoff and k-meshes, with no correction. The electrons' responses are plain r²SCAN's. The spectrum is of independent electrons on a finer mesh, with the empty bands raised by HSE06's shift. Tauc's line is fitted where α is 30,000 to 200,000 per cm, and no gap is given where it ends well below the cells' lowest transitions. The index is at 633 nm, from ε∞ in a finite field, with that spectrum's dispersion.", "check_against_measurements": {"summary": "Against measurements on dense films and bulk glasses of oxides and oxynitrides, this method's mean error, and its root-mean-square error in a change, were: density 1% low and 5% (45 cases); Young's modulus 18% low and 21% (29 cases); index 1% high and 3% (34 cases); dielectric constant κ 3% low and 37% (76 cases); Tauc gap 13% low and 23% (31 cases, and 1 with no value). Over amorphous materials of all sorts, they were 1% high and 2% for 50 bond lengths, and 1% high and 13% for 53 coordination numbers. No formation energy or thermal conductivity was compared.", "properties": {"density": {"bar": "met", "least_change_taken_as_resolved": "12%"}, "Young's modulus": {"bar": "missed, with an error in a change of 21% (23% among films), against a bar of 11% and 64% for predicting no change", "least_change_taken_as_resolved": "26%"}, "refractive index": {"bar": "missed, with an error in a change of 4.1% among films, against a bar of 3.5% and 19% for predicting no change", "least_change_taken_as_resolved": "7%"}, "dielectric constant κ": {"bar": "missed, with an error in a change of 37% (45% among films), against a bar of 15% and 90% for predicting no change", "least_change_taken_as_resolved": "45%"}, "Tauc gap": {"bar": "missed, with an error in a change of 23%, against a bar of 9% and 39% for predicting no change", "least_change_taken_as_resolved": "26%"}, "mean bond length": {"bar": "missed, with an error in a change of 2.7% among films, against a bar of 2% and 22% for predicting no change", "least_change_taken_as_resolved": "4%"}, "mean coordination number": {"bar": "missed, with an error in a change of 13% (15% among films), against a bar of 10% and 69% for predicting no change", "least_change_taken_as_resolved": "17%"}}}, "atoms_in_the_cell": {"Al": 25, "La": 15, "O": 60}, "density_g_per_cm3": 4.538, "youngs_modulus_gpa": 88.151, "mean_coordination": 5.325, "mean_bond_length_angstrom": 2.135, "formation_energy_ev_per_atom": -3.445, "static_dielectric_constant": 14.188, "refractive_index": 1.829, "tauc_gap_ev": 5.911, "bulk_modulus_gpa": 86.511, "shear_modulus_gpa": 33.135, "electronic_dielectric_constant": 3.275, "hse06_gap_between_levels_at_gamma_ev": 5.131, "failures": [], "structure_from_the_learned_potential": {"cubic_cell_side_angstrom": 11.091, "positions_angstrom": {"Al": [[7.698, 4.393, 6.488], [8.655, 3.318, 10.445], [10.091, 8.3, 3.837], [7.367, 8.883, 5.484], [10.342, 3.584, 7.631], [1.156, 1.582, 5.661], [5.051, 9.738, 4.629], [7.333, 3.466, 4.196], [0.368, 10.932, 3.349], [2.849, 8.806, 2.766], [7.354, 6.798, 8.271], [1.399, 8.823, 8.892], [3.379, 9.278, 10.982], [2.574, 0.191, 8.022], [5.121, 4.814, 8.36], [2.673, 3.994, 4.454], [0.032, 2.647, 1.547], [9.16, 6.372, 10.432], [0.769, 5.85, 9.356], [7.266, 7.576, 2.72], [3.671, 6.464, 9.535], [1.479, 0.287, 10.97], [5.564, 9.846, 1.623], [6.148, 1.11, 3.306], [7.25, 8.879, 10.781]], "La": [[2.068, 7.189, 5.896], [9.062, 0.753, 5.522], [9.795, 0.408, 9.236], [5.971, 4.355, 0.884], [4.984, 9.027, 7.778], [9.835, 8.375, 7.21], [3.289, 1.627, 2.231], [1.885, 5.91, 1.852], [8.801, 0.535, 1.554], [5.02, 6.082, 4.335], [5.548, 0.96, 10.352], [10.913, 8.641, 0.712], [10.209, 5.172, 4.064], [4.756, 1.998, 6.299], [2.559, 3.14, 9.764]], "O": [[6.396, 8.286, 4.151], [0.347, 4.224, 2.19], [4.104, 4.092, 5.514], [4.597, 3.157, 8.394], [10.824, 1.329, 2.674], [8.907, 3.363, 3.561], [1.562, 0.94, 9.284], [4.257, 2.72, 0.319], [4.486, 9.466, 2.915], [9.418, 4.622, 6.535], [10.896, 6.329, 10.727], [3.445, 4.423, 2.893], [10.837, 11.0, 0.272], [0.558, 4.294, 8.597], [5.214, 9.528, 11.028], [6.592, 7.916, 9.385], [2.086, 2.343, 4.337], [6.032, 2.86, 3.186], [9.193, 2.891, 8.812], [2.509, 1.361, 6.753], [8.935, 10.643, 7.405], [8.99, 9.269, 5.063], [7.062, 8.95, 1.598], [4.827, 0.517, 4.301], [2.835, 8.149, 1.144], [10.208, 9.793, 2.804], [0.315, 0.151, 5.068], [1.06, 7.181, 8.244], [1.435, 5.145, 4.887], [3.459, 8.174, 9.533], [8.728, 7.911, 0.03], [8.233, 4.968, 10.881], [10.781, 9.347, 9.008], [7.102, 5.069, 4.944], [8.829, 7.148, 3.311], [3.236, 0.017, 0.403], [1.689, 9.592, 10.45], [9.018, 6.588, 8.69], [4.105, 8.628, 5.657], [2.316, 5.566, 10.224], [10.903, 2.265, 6.596], [7.327, 7.757, 6.815], [2.201, 9.641, 7.579], [7.733, 0.57, 3.629], [4.053, 6.141, 7.806], [7.148, 2.512, 10.904], [5.808, 0.496, 1.692], [9.782, 2.503, 0.418], [6.257, 10.175, 5.94], [4.336, 0.183, 8.356], [1.5, 2.037, 0.665], [0.226, 7.346, 2.639], [7.231, 2.727, 5.905], [2.92, 7.289, 3.664], [1.899, 10.288, 2.854], [6.76, 5.146, 7.803], [6.202, 6.222, 2.333], [7.768, 10.594, 10.509], [4.994, 5.394, 10.064], [11.013, 7.647, 5.271]]}}, "structure_relaxed_by_dft": {"cubic_cell_side_angstrom": 11.081, "positions_angstrom": {"Al": [[7.693, 4.4, 6.484], [8.648, 3.315, 10.431], [10.086, 8.292, 3.836], [7.364, 8.881, 5.486], [10.336, 3.591, 7.613], [1.162, 1.589, 5.643], [5.043, 9.709, 4.627], [7.308, 3.461, 4.2], [0.36, 10.921, 3.333], [2.835, 8.783, 2.763], [7.351, 6.794, 8.272], [1.425, 8.814, 8.887], [3.38, 9.27, 10.973], [2.584, 0.193, 8.003], [5.116, 4.811, 8.349], [2.676, 3.991, 4.43], [0.033, 2.642, 1.542], [9.152, 6.366, 10.438], [0.77, 5.841, 9.361], [7.262, 7.571, 2.719], [3.668, 6.46, 9.535], [1.479, 0.289, 10.959], [5.548, 9.835, 1.623], [6.13, 1.1, 3.311], [7.232, 8.873, 10.777]], "La": [[2.06, 7.159, 5.91], [9.064, 0.761, 5.502], [9.793, 0.414, 9.226], [5.968, 4.343, 0.886], [4.979, 9.01, 7.764], [9.831, 8.368, 7.21], [3.294, 1.631, 2.225], [1.875, 5.902, 1.844], [8.765, 0.56, 1.543], [5.003, 6.085, 4.323], [5.54, 0.961, 10.336], [10.896, 8.644, 0.714], [10.186, 5.144, 4.051], [4.753, 2.002, 6.292], [2.561, 3.132, 9.739]], "O": [[6.396, 8.295, 4.143], [0.345, 4.213, 2.195], [4.097, 4.096, 5.5], [4.608, 3.146, 8.394], [10.81, 1.331, 2.671], [8.883, 3.337, 3.564], [1.574, 0.934, 9.272], [4.257, 2.721, 0.312], [4.472, 9.444, 2.916], [9.414, 4.632, 6.517], [10.889, 6.318, 10.736], [3.444, 4.423, 2.866], [10.833, 10.997, 0.282], [0.562, 4.292, 8.585], [5.212, 9.522, 11.01], [6.582, 7.91, 9.382], [2.091, 2.338, 4.313], [6.009, 2.849, 3.19], [9.188, 2.898, 8.794], [2.505, 1.372, 6.744], [8.911, 10.654, 7.399], [8.987, 9.261, 5.06], [7.043, 8.937, 1.592], [4.81, 0.5, 4.303], [2.847, 8.126, 1.138], [10.177, 9.792, 2.8], [0.322, 0.157, 5.055], [1.064, 7.174, 8.253], [1.431, 5.128, 4.877], [3.439, 8.171, 9.522], [8.714, 7.906, 0.04], [8.224, 4.959, 10.88], [10.796, 9.364, 8.976], [7.09, 5.067, 4.941], [8.82, 7.133, 3.319], [3.24, 0.014, 0.397], [1.683, 9.581, 10.454], [9.014, 6.579, 8.695], [4.112, 8.574, 5.65], [2.317, 5.552, 10.229], [10.894, 2.283, 6.562], [7.317, 7.745, 6.809], [2.225, 9.628, 7.567], [7.713, 0.555, 3.63], [4.042, 6.139, 7.803], [7.157, 2.493, 10.909], [5.791, 0.495, 1.697], [9.78, 2.501, 0.407], [6.236, 10.159, 5.946], [4.345, 0.185, 8.34], [1.499, 2.035, 0.658], [0.237, 7.375, 2.642], [7.217, 2.728, 5.913], [2.908, 7.27, 3.663], [1.886, 10.267, 2.832], [6.753, 5.151, 7.796], [6.196, 6.215, 2.332], [7.769, 10.586, 10.508], [4.994, 5.393, 10.057], [11.003, 7.647, 5.279]]}}, "run_times": ["melt and quench on the learned potential PET-MAD-S 1.6 (with VASP's single points, to correct its pressure), 6 runs (100 atoms): 4,019 to 7,472 s each on 4 vCPUs (AMD EPYC, Intel Xeon).", "r²SCAN+rVV10 relaxation in VASP, 6 runs (100 atoms): 420 to 933 s each on 16 vCPUs (AMD EPYC, Intel Xeon).", "r²SCAN response to a field in VASP, 4 runs (100 atoms): 1,491 to 2,165 s each on 16 vCPUs (AMD EPYC, Intel Xeon).", "r²SCAN+rVV10 force constants in VASP, 4 runs (100 atoms): 587 to 1,131 s each on 16 vCPUs (AMD EPYC, Intel Xeon).", "r²SCAN+rVV10 elastic constants in VASP, 6 runs (100 atoms): 1,031 to 2,334 s each on 16 vCPUs (AMD EPYC, Intel Xeon).", "HSE06 levels in VASP, 4 runs (100 atoms): 151 to 404 s each on 16 vCPUs (AMD EPYC, Intel Xeon).", "r²SCAN optical spectrum in VASP, 4 runs (100 atoms): 725 to 1,107 s each on 16 vCPUs (AMD EPYC)."]}